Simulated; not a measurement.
{"formula": "Ca5Ga2As6", "space_group": "Pbam", "property": "point defect", "of": {"defect": "S on As's site", "site": ["As", "4h", 0.1561, 0.0976, 0.5]}, "method": {"name": "DD-RSH-CAM supercell at one k-point, with the atoms held where r²SCAN left them after a search in PBEsol, and corrected for its size", "program": "VASP 6.6.1, with our DFT code for the band gap and the permittivities, and pydefect 0.10.1 for the correction", "known_error": "Seventeen donors' levels were 0.19 eV from measured ones on average, but the six deeper than 0.1 eV were 0.4 off and the worst 1.7."}, "notes": ["Charges from +1 to −1 were calculated, in a supercell of 78 atoms whose images lie 11.4 Å apart. There, at one mean-value k-point, away from Γ, VASP relaxed 13 defect structures with PBEsol, and then, with r²SCAN, the best at each charge that the defect held. A relaxation stops, often at its first step in the second functional, once it is predicted to gain under 4 meV more in the first or 8 meV in the second, and that gain is counted. One that runs out of steps may have up to 50 meV left. The size correction (after Kumagai and Oba) uses a static permittivity of 15.6 to 19.2 by axis, from our DFT code's perturbation theory with r²SCAN. That functional gives this crystal a direct gap of only 0.39 eV, so the permittivity is a rough one, from a coarse k-mesh that avoids the points of high symmetry. Of three sites it is on the one that is lowest at a charge of +1, by 0.41 and 0.76 eV in PBEsol. Its other charges were started only there, and on another site its levels may differ.", "VASP then ran DD-RSH-CAM on four of the defect's structures and on the perfect cell, with the atoms held. Those are the states that were stable in r²SCAN or might become so, and the hybrid hasn't tested any other charge. The valence-band top is the perfect cell's highest level, moved by r²SCAN's step from its k-point to the true top, and the gap of 0.8 eV is DD-RSH-CAM's by our DFT code. DD-RSH-CAM's share of exact exchange falls from 100% at short range to 10% at long range, which is the inverse of the crystal's electronic permittivity, and is half way between at 0.4 Å.", "Only the nearest neighbours are listed, so longer bonds may be left out."], "caution": "Some of these results are doubtful; see the notes after them.", "values": {"host_band_gap_eV": 0.76, "stable_charges": [1, -1], "further_charges_may_be_stable": true, "transition_levels": [{"charges": "+1/-1", "above_valence_band_eV": 0.66, "below_conduction_band_eV": 0.09}]}, "structure": {"cell": {"a": 11.38, "b": 13.171, "c": 4.144}, "sites": [["Ca", "2a", 0, 0, 0], ["Ca", "4g", 0.0888, 0.2518, 0], ["Ca", "4g", 0.175, 0.5145, 0], ["Ga", "4h", 0.1723, 0.7121, 0.5], ["As", "4g", 0.1613, 0.8185, 0], ["As", "4h", 0.019, 0.407, 0.5], ["As", "4h", 0.1561, 0.0976, 0.5]], "relaxed_in": "r²SCAN", "starting_structure": "a measured one from the Crystallography Open Database"}, "ground_state": {"method": "r²SCAN", "program": "our DFT code", "energy_above_hull_meV_per_atom": 0, "magnetic_order": "none"}, "notes_on_the_results": {"notes": ["Those differ slightly, which adds to the error of any difference between the runs, and can by itself fail a check.", "As the Fermi level rises through the gap, the defect's charge goes from +1 to −1. (+1/−1) lies 0.66 eV above the valence-band top and 0.09 eV below the conduction-band bottom. It takes more than one electron at once, but there the charge 0 lies 0.05 eV higher, so near that a negative U isn't shown.", "Counting from the valence-band top, the study from r²SCAN's energies, in HSE06's gap of 0.7 eV, has (+1/−1) at 0.52 eV. That puts (+1/−1) 0.18 eV below HSE06's conduction-band bottom.", "At a charge of +1, it has 1 Ga at 2.48 Å and 2 Ca at 2.98 Å, where As had 1 Ga at 2.47 Å and 2 Ca at 3.00 Å. At a charge of −1, it has 6 Ca at 2.90 to 3.02 Å and 1 Ga at 3.38 Å, where As had 1 Ga at 2.47 Å and 6 Ca at 3.00 to 3.03 Å, and one Ga atom has moved 0.8 Å away from the defect's site.", "The level (+1/−1) lies so near the conduction-band bottom that the charge −1 may not be stable.", "The remaining notes are on the crystal's structure and ground state.", "In r²SCAN, a gap as narrow as this crystal's is often half the real one, or less."]}, "run_times": {"this_property": ["Our DFT code, r²SCAN DFPT permittivity and Born charges with their ground state (26 atoms, 72 k-points, further k-points of its own for the field's response): 3.0 min on 16 vCPUs (Intel Xeon 6975P-C).", "Our DFT code, RPA@r²SCAN dielectric matrix at one q-point with its ground state (26 atoms, 2 k-points, 2,591 empty bands, 100 eV screening cutoff): 4.2 min on 16 vCPUs (AMD EPYC).", "Our DFT code, DD-RSH-CAM single point (26 atoms, 24 k-points): 5.9 min on 32 vCPUs (AMD EPYC).", "Our DFT code, DD-RSH-CAM's screened stand-in single point with band energies (26 atoms, 24 k-points, bands at 2 k-points): 7.1 min on 32 vCPUs (AMD EPYC).", "Our DFT code, r²SCAN single point (26 atoms, 20 k-points): 24 s on 4 vCPUs (AMD EPYC).", "Our DFT code, HSE06 single point with band energies (26 atoms, 24 k-points, bands at 2 k-points): 5.7 min on 32 vCPUs (AMD EPYC).", "Our DFT code, r²SCAN single point with band energies (26 atoms, 32 k-points, bands at 4 k-points): 29 s on 4 vCPUs (AMD EPYC).", "Our DFT code, r²SCAN DFPT permittivity and Born charges with their ground state (26 atoms, 12 k-points): 6.8 min on 16 vCPUs (AMD EPYC).", "Our DFT code, r²SCAN DFPT Γ-point phonons with their ground state (26 atoms, 12 k-points): 34 min on 16 vCPUs (AMD EPYC).", "pydefect, finite-size charge corrections, 20 runs: 2 to 3 s each on 4 vCPUs (AMD EPYC), summing to 51 s.", "Its runs, timed or not, include those on the perfect crystal, and the semilocal search for the defect's structures."]}}